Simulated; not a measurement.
{"formula": "CaMg3Si4O12", "space_group": "C2", "property": "phonon spectrum", "method": {"name": "harmonic phonons by finite displacements in r²SCAN", "program": "The DFT code for the forces and phonopy 4.13 for the interpolation, with our own scripts for the force constants and sums", "known_error": "In our tests of r²SCAN on insulators without moments, the highest optical frequency at Γ, without any longitudinal shift, was typically 1.3% from the measured one (91 crystals) and the entropy at 298 K 1.2% (62), with nine in ten within about 6 and 4%, but one soft polar mode was 30% too low."}, "notes": ["The force constants are from frozen waves at 9 distinct wavevectors, on a superlattice that is at least 13 Å across.", "The LO–TO splitting is from Born charges and ε∞ found by perturbation theory with r²SCAN.", "The optical frequencies at Γ are without the shift of the longitudinal modes.", "The sums over the modes are given whether or not the crystal survives to each temperature, and leave out anharmonicity and thermal expansion.", "An instability between the calculated wavevectors could be missed, as could a weak one to a uniform strain.", "The Debye temperature is that of a Debye spectrum with the same mean frequency, and can lie far from the usual one, which rests on the sound waves.", "The dispersion's lines are in the reciprocal axes of the conventional cell, and run from Γ up to the wave that doubles the primitive cell. A point with * is interpolated, which is least sure for the lowest branches, and can make a real mode imaginary. At ζ = 0 the longitudinal modes have their shift for that direction.", "Wavevectors q are in the reciprocal axes of the conventional cell.", "The remaining notes are on the crystal's structure and ground state.", "The gap in r²SCAN is typically 20 to 30% too narrow, by our tests."], "values": {"has_imaginary_modes": false, "highest_frequency_cm-1": 1139, "optical_frequencies_at_gamma_cm-1": [119, 125, 134, 178, 183, 188, 202, 212, 237, 246, 251, 268, 279, 291, 308, 309, 317, 325, 327, 337, 341, 348, 354, 378, 382, 382, 388, 403, 433, 438, 450, 467, 472, 477, 498, 514, 516, 525, 529, 546, 568, 637, 666, 710, 740, 891, 892, 902, 904, 946, 998, 1009, 1011, 1018, 1024, 1048, 1056], "highest_longitudinal_frequency_at_gamma_cm-1": 1126, "frequencies_at_zone_boundary_cm-1": {"q = (1, 0, 0)": [68, 103, 121, 147, 151, 155, 187, 189, 192, 201, 222, 229, 240, 257, 265, 268, 280, 296, 298, 310, 318, 328, 338, 351, 356, 375, 375, 399, 404, 406, 414, 435, 438, 447, 456, 465, 481, 483, 515, 518, 527, 533, 534, 585, 666, 667, 722, 728, 901, 904, 911, 922, 943, 995, 998, 1005, 1015, 1026, 1053, 1139], "q = (1/2, 1/2, 0)": [87, 90, 106, 116, 134, 150, 160, 188, 199, 209, 224, 226, 235, 249, 259, 273, 287, 298, 312, 314, 325, 337, 347, 352, 356, 365, 370, 377, 393, 399, 422, 431, 440, 448, 459, 477, 486, 488, 513, 522, 528, 533, 558, 579, 640, 670, 722, 732, 897, 903, 905, 908, 968, 987, 1009, 1014, 1019, 1034, 1051, 1125], "q = (0, 0, 1/2)": [105, 108, 143, 150, 161, 161, 184, 188, 201, 227, 234, 246, 251, 270, 272, 282, 283, 289, 302, 312, 314, 327, 328, 343, 344, 353, 372, 379, 388, 399, 421, 425, 434, 443, 447, 459, 468, 479, 511, 513, 555, 557, 594, 597, 655, 669, 689, 695, 911, 913, 937, 938, 959, 984, 1003, 1024, 1032, 1040, 1061, 1066], "q = (1/2, 1/2, 1/2)": [111, 117, 141, 163, 166, 177, 187, 207, 212, 219, 225, 242, 249, 258, 270, 280, 293, 298, 299, 307, 318, 322, 327, 339, 355, 367, 370, 377, 395, 398, 408, 418, 436, 446, 452, 461, 465, 487, 503, 511, 557, 563, 573, 584, 660, 662, 692, 698, 906, 914, 935, 947, 968, 986, 1001, 1015, 1028, 1036, 1060, 1070], "q = (1, 0, 1/2)": [128, 140, 150, 170, 174, 193, 198, 199, 209, 214, 228, 232, 246, 254, 265, 284, 289, 294, 298, 305, 314, 315, 335, 338, 348, 364, 377, 383, 404, 405, 417, 418, 437, 441, 449, 463, 477, 484, 492, 508, 553, 566, 573, 585, 640, 653, 694, 708, 904, 916, 934, 942, 966, 987, 1011, 1014, 1026, 1030, 1056, 1076]}, "dispersion_cm-1": {"(ζ, 0, 0)": {"ζ = 0": [0, 0, 0, 119, 129, 134, 179, 183, 190, 202, 214, 237, 246, 251, 268, 280, 295, 309, 314, 317, 327, 336, 340, 348, 353, 354, 378, 382, 388, 403, 423, 438, 440, 453, 467, 474, 481, 498, 514, 517, 525, 545, 546, 568, 648, 666, 710, 740, 891, 892, 902, 904, 990, 998, 1009, 1011, 1018, 1036, 1056, 1117], "ζ = 1/2*": [70, 80, 104, 133, 138, 145, 162, 168, 193, 213, 225, 231, 237, 251, 262, 279, 287, 303, 305, 306, 322, 336, 343, 349, 359, 374, 381, 385, 394, 408, 428, 435, 440, 443, 452, 475, 479, 496, 515, 516, 526, 527, 548, 576, 652, 674, 715, 736, 899, 901, 904, 906, 969, 998, 1002, 1010, 1017, 1027, 1056, 1129], "ζ = 1": [68, 103, 121, 147, 151, 155, 187, 189, 192, 201, 222, 229, 240, 257, 265, 268, 280, 296, 298, 310, 318, 328, 338, 351, 356, 375, 375, 399, 404, 406, 414, 435, 438, 447, 456, 465, 481, 483, 515, 518, 527, 533, 534, 585, 666, 667, 722, 728, 901, 904, 911, 922, 943, 995, 998, 1005, 1015, 1026, 1053, 1139]}, "(0, ζ, 0)": {"ζ = 0": [0, 0, 0, 121, 125, 134, 178, 184, 188, 212, 215, 237, 246, 257, 279, 279, 291, 308, 310, 319, 325, 329, 337, 341, 353, 363, 378, 382, 382, 388, 404, 433, 439, 450, 472, 477, 496, 513, 516, 520, 529, 540, 568, 573, 637, 667, 716, 740, 892, 902, 902, 920, 946, 1007, 1011, 1017, 1019, 1024, 1048, 1126], "ζ = 1/2*": [68, 90, 120, 122, 127, 139, 173, 186, 193, 202, 206, 232, 246, 259, 266, 275, 288, 304, 310, 316, 325, 329, 341, 352, 352, 364, 364, 387, 391, 402, 407, 433, 441, 452, 467, 475, 481, 492, 518, 523, 531, 535, 548, 581, 648, 668, 722, 732, 898, 904, 904, 921, 944, 999, 1007, 1014, 1015, 1038, 1042, 1130], "ζ = 1": [68, 103, 121, 147, 151, 155, 187, 189, 192, 201, 222, 229, 240, 257, 265, 268, 280, 296, 298, 310, 318, 328, 338, 351, 356, 375, 375, 399, 404, 406, 414, 435, 438, 447, 456, 465, 481, 483, 515, 518, 527, 533, 534, 585, 666, 667, 722, 728, 901, 904, 911, 922, 943, 995, 998, 1005, 1015, 1026, 1053, 1139]}, "(0, 0, ζ)": {"ζ = 0": [0, 0, 0, 119, 125, 136, 178, 183, 189, 202, 212, 237, 246, 251, 268, 279, 292, 309, 309, 317, 327, 327, 337, 342, 348, 354, 378, 382, 385, 389, 403, 436, 438, 451, 467, 477, 498, 514, 516, 525, 529, 546, 565, 608, 638, 666, 710, 740, 891, 892, 904, 944, 979, 998, 1009, 1014, 1018, 1036, 1056, 1091], "ζ = 1/4": [68, 79, 127, 132, 164, 169, 185, 191, 197, 209, 212, 227, 238, 249, 263, 278, 282, 291, 301, 309, 316, 326, 336, 349, 356, 365, 373, 380, 392, 403, 419, 423, 438, 451, 453, 471, 477, 486, 519, 532, 545, 551, 564, 609, 641, 666, 699, 724, 900, 907, 913, 948, 966, 994, 1002, 1020, 1026, 1041, 1052, 1083], "ζ = 1/2": [105, 108, 143, 150, 161, 161, 184, 188, 201, 227, 234, 246, 251, 270, 272, 282, 283, 289, 302, 312, 314, 327, 328, 343, 344, 353, 372, 379, 388, 399, 421, 425, 434, 443, 447, 459, 468, 479, 511, 513, 555, 557, 594, 597, 655, 669, 689, 695, 911, 913, 937, 938, 959, 984, 1003, 1024, 1032, 1040, 1061, 1066]}}, "density_of_states": {"bin_width_cm-1": 100, "percent_of_modes": [1, 12, 17, 18, 15, 10, 4, 3, 1, 9, 9, 1]}, "mean_frequency_cm-1": 489, "mean_frequency_by_element_cm-1": {"Ca": 234, "Mg": 322, "Si": 592, "O": 517}, "debye_temperature_of_the_mean_frequency_K": 938, "widest_gap_cm-1": 151, "branch_groups": [{"branches": 44, "range_cm-1": [0, 611], "kinetic_energy_percent": {"O": 59, "Mg": 20, "Si": 14}}, {"branches": 2, "range_cm-1": [633, 676], "kinetic_energy_percent": {"O": 57, "Si": 39}}, {"branches": 2, "range_cm-1": [686, 740], "kinetic_energy_percent": {"Si": 63, "O": 36}}, {"branches": 12, "range_cm-1": [891, 1139], "kinetic_energy_percent": {"O": 70, "Si": 30}}], "zero_point_energy_meV_per_atom": 90.9, "vibrational_free_energy_meV_per_atom": {"50 K": 91, "100 K": 90, "200 K": 85, "298 K": 73, "600 K": 8, "1000 K": -132}, "vibrational_entropy_J_per_K_mol_atoms": {"50 K": 0.4, "100 K": 2.4, "200 K": 8.2, "298 K": 13.9, "600 K": 27.4, "1000 K": 39.0}, "isochoric_heat_capacity_J_per_K_mol_atoms": {"50 K": 1.2, "100 K": 5.1, "200 K": 12.0, "298 K": 16.3, "600 K": 21.7, "1000 K": 23.7}, "isochoric_specific_heat_at_298_K_J_per_g_K": 0.779, "mean_on_site_force_constant_N_per_m": {"Ca": 159, "Mg": 170, "Si": 744, "O": 332}, "rms_displacement_along_one_axis_at_298_K_Å": {"Ca": 0.08, "Mg": 0.077, "Si": 0.062, "O": 0.08}, "rms_displacement_along_one_axis_at_0_K_Å": {"Ca": 0.047, "Mg": 0.051, "Si": 0.04, "O": 0.054}, "rms_displacement_by_axis_at_298_K_Å": {"Ca": {"a": 0.096, "b": 0.073, "c": 0.079}, "Mg": {"a": 0.081, "b": 0.078, "c": 0.072}, "Si": {"a": 0.06, "b": 0.066, "c": 0.061}, "O": {"a": 0.077, "b": 0.085, "c": 0.078}}}, "structure": {"cell": {"a": 9.721, "b": 8.889, "c": 5.247, "beta": 107.2}, "sites": [["Ca", "2a", 0, 0.0005, 0], ["Mg", "2a", 0, 0.6086, 0], ["Mg", "2b", 0, 0.447, 0.5], ["Mg", "2b", 0, 0.7966, 0.5], ["Si", "4c", 0.2068, 0.2908, 1.0033], ["Si", "4c", 0.2103, 0.1064, 0.5109], ["O", "4c", 0.1157, 0.6105, 0.3944], ["O", "4c", 0.1199, 0.7896, 0.8969], ["O", "4c", 0.1231, 0.4432, 0.8887], ["O", "4c", 0.1388, 0.9467, 0.4226], ["O", "4c", 0.1476, 0.2179, 0.2443], ["O", "4c", 0.1495, 0.1699, 0.7521]], "relaxed_in": "r²SCAN", "starting_structure": "a calculated one from the Materials Project"}, "ground_state": {"method": "r²SCAN", "program": "dft", "energy_above_hull_meV_per_atom": 16, "magnetic_order": "none"}, "notes_on_the_results": {"notes": ["The zone's boundary is listed only where a wave doubles the cell. The softest mode there has 70% of its kinetic energy on O, 17% on Si and 10% on Mg. O moves furthest."]}, "run_times": {"this_property": ["r²SCAN single point, 65 runs (20 atoms, 64 k-points): 23 to 68 s each on 4 vCPUs (Intel Xeon), summing to 45 min.", "r²SCAN single point, 332 runs: from 7 s (40 atoms, 32 k-points) to 61 s (80 atoms, 16 k-points) on 16 vCPUs, summing to 2.3 h.", "r²SCAN DFPT permittivity and Born charges with their ground state (20 atoms, 45 k-points, further k-points of its own for the field's response): 17 s on 16 vCPUs (AMD EPYC).", "phonopy, phonon spectrum and thermal properties from given force constants (20 atoms): 17 s on 4 vCPUs (Intel Xeon).", "phonopy, phonon density of states from given force constants (20 atoms): 8 s on 4 vCPUs (AMD EPYC).", "phonopy, phonon dispersion from given force constants (20 atoms): 3 s on 4 vCPUs (AMD EPYC).", "Together these used 39 vCPU-hours."]}}